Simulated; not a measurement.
{"formula": "SrAgZnSn2", "space_group": "I-4m2", "property": "electric field gradients and quadrupole couplings", "method": {"name": "r²SCAN", "program": "dft", "known_error": "In our tests on 74 crystals, 83 quadrupole couplings of various elements lay typically 10% from the measured ones, and within 25% four times in five, though small ones can be far off."}, "notes": ["The gradients are for atoms at rest. Vzz is the tensor's principal value of largest size. A coupling is the size of eQVzz/h, for the isotope's tabulated quadrupole moment Q (Stone, IAEA, INDC(NDS)-0833, 2021).", "Spin–orbit coupling is left out, which can move the gradients at and beside Sn. In our tests it moved some heavy elements' by next to nothing, and Bi's in Bi₂Se₃ by over half."], "caution": "Some of these results are doubtful; see the notes after them.", "structure": {"cell": {"a": 4.613, "c": 11.805}, "sites": [["Sr", "2a", 0, 0, 0], ["Ag", "2c", 0, 0.5, 0.25], ["Zn", "2d", 0, 0.5, 0.75], ["Sn", "4e", 0, 0, 0.3796]], "relaxed_in": "r²SCAN", "starting_structure": "a calculated one from the Open Quantum Materials Database"}, "values": {"sites": {"Sr": {"Vzz_1e21_V_per_m2": 1.44, "asymmetry": 0.0, "isotope": "87Sr", "quadrupole_coupling_size_MHz": 10.6, "highest_NQR_line_MHz": 1.77}, "Ag": {"Vzz_1e21_V_per_m2": -4.16, "asymmetry": 0.0}, "Zn": {"Vzz_1e21_V_per_m2": -2.42, "asymmetry": 0.0, "Vzz_axis": "along c", "isotope": "67Zn", "quadrupole_coupling_size_MHz": 7.14, "highest_NQR_line_MHz": 2.14}, "Sn": {"Vzz_1e21_V_per_m2": 8.04, "asymmetry": 0.35}}}, "ground_state": {"method": "r²SCAN", "program": "dft", "energy_above_hull_meV_per_atom": 5, "magnetic_order": "none"}, "notes_on_the_results": {"notes": ["At Sr, Ag and Sn, a coarser mesh of k-points may change the gradient by up to a quarter, or by 0.04 × 10²¹ V/m² where it is small."]}, "run_times": {"this_property": ["r²SCAN single point with electric field gradients, 2 runs (5 atoms): 29 s (1,600 k-points) and 53 s (3,200 k-points) on 4 vCPUs (AMD EPYC)."]}}